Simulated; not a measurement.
{"formula": "HfNi4Sn", "space_group": "F-43m", "property": "band gap", "method": {"name": "HSE06, without phonons or spin–orbit coupling", "program": "dft", "known_error": "In our tests HSE06 closed several narrow gaps, of up to 0.3 eV, and an optical one of 0.75 eV. A zero can also be false where the real crystal has a lower symmetry."}, "caution": "The crystal's structure or ground state is in some doubt; see the notes after the results.", "values": {"band_gap_eV": 0.0}, "structure": {"cell": {"a": 6.841}, "sites": [["Hf", "4a", 0, 0, 0], ["Ni", "16e", 0.6254, 0.6254, 0.6254], ["Sn", "4c", 0.25, 0.25, 0.25]], "relaxed_in": "r²SCAN", "starting_structure": "a calculated one from the Alexandria database"}, "ground_state": {"method": "r²SCAN", "program": "dft", "energy_above_hull_meV_per_atom": 56, "band_gap_eV": 0.0, "band_gap_with_spin_orbit_eV": 0.0, "magnetic_order": "ferromagnetic", "kind_of_order_is_decided_in_this_method": false}, "notes_on_the_results": {"notes": ["Neither spin has a gap at the Fermi level in HSE06.", "The remaining notes are on the crystal's structure and ground state.", "The magnetic order is undecided, since the lowest states are too close to rank with confidence. DFT often gives a metal weak moments that the real one lacks, so this one's may not be real."]}, "run_times": {"this_property": ["HSE06 single point with band energies (6 atoms, 6×6×6 k-mesh, bands at 6 k-points, spin-polarised): 41 s on 16 vCPUs (AMD EPYC)."]}}